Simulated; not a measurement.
{"formula": "ScZr2Fe9", "space_group": "R-3m", "property": "orbital make-up of the electronic states", "method": {"name": "r²SCAN, with Löwdin's projections of the states", "program": "our DFT code", "known_error": "In our tests on 61 crystals, our DFT code and VASP agreed within 0.05 eV on a centre and 1 point on a share nine times in ten, but another choice of orbitals often changes a share by 10 to 60% of itself, and typically moves a centre by 0.1 eV, or by 0.3 for an early metal's d and 0.7 for a metal's p."}, "notes": ["Our DFT code projects the states on free atoms' orbitals, made orthogonal by Löwdin's method, and our own script averages over energy, so counts and shares are approximate.", "A shell's centre is the mean energy of the middle 80% of its filled states, over all its element's atoms, and its marks are the means around their 10% and 90% points. Its count includes its share of the bonds, so a formally empty shell has one too.", "Energies are from the Fermi level, and states are counted down to −12 eV, or −17 for Sc 3d and Zr 4d. A shell may have gaps between its marks, so its centre is a mean and needn't be a level. Weight in a distant band can pull a mark far out, and the centre too.", "Densities of states are of both spins, and are converged to about 5%, except beside narrow peaks and in dips. Those at the Fermi level are averaged over about 0.1 eV, so beside a steep edge they take in its tail.", "The rest of the states lies in shells that aren't named, such as most elements' outer s, or in no orbital, as between the atoms. Most metals' empty p shells aren't projected on, so their neighbours' counts and shares take in part of that weight.", "The d shell of Sc is wide enough to take in part of the neighbours' states, so its weight in the filled states and at the Fermi level can be too high.", "The remaining notes are on the crystal's structure and ground state.", "r²SCAN puts the magnetic metals Cr, Fe and Co too low in energy beside many of their compounds, so one that has been made can seem unstable, most of all where that element is among its competing phases.", "r²SCAN can give a metal moments that are too large, or that the real one lacks, and can choose the wrong order."], "structure": {"cell": {"a": 4.98, "c": 23.971}, "sites": [["Sc", "3a", 0, 0, 0], ["Zr", "6c", 0, 0, 0.1418], ["Fe", "3b", 0, 0, 0.5], ["Fe", "6c", 0, 0, 0.3329], ["Fe", "18h", 0.166, 0.834, 0.2503]], "relaxed_in": "r²SCAN", "starting_structure": "a calculated one from the Alexandria database"}, "values": {"filled_shells": {"Sc 3d": {"electrons_per_atom": 1.9, "centre_eV": -1.88, "lower_mark_eV": -4.3, "upper_mark_eV": -0.4}, "Zr 4d": {"electrons_per_atom": 3.2, "centre_eV": -2.24, "lower_mark_eV": -4.3, "upper_mark_eV": -0.7}, "Fe 3d": {"electrons_per_atom": 6.8, "centre_eV": -2.37, "lower_mark_eV": -4.1, "upper_mark_eV": -0.8}}, "states_at_the_fermi_level_per_eV_per_atom": 0.5, "mean_states_per_eV_per_atom_in_ranges_from_the_fermi_level": {"−1.5 to 0 eV": 1.3, "−0.3 to 0 eV": 0.55, "0 to 0.3 eV": 0.45, "0 to 1.5 eV": 0.79}, "shares_at_the_fermi_level_percent": {"Fe 3d": 58, "Zr 4d": 13, "Sc 3d": 6, "the rest": 22}, "states_at_the_fermi_level_per_eV_per_atom_of_its_element": {"Sc 3d": 0.39, "Zr 4d": 0.41, "Fe 3d": 0.39}}, "ground_state": {"method": "r²SCAN", "program": "our DFT code", "energy_above_hull_meV_per_atom": 40, "magnetic_order": "ferrimagnetic"}, "notes_on_the_results": {"notes": ["Within 1.5 eV of the Fermi level the density of states, per eV and atom and averaged over about 0.1 eV, is highest (1.85) at −0.95 eV. Within 1.5 eV of the Fermi level it is lowest (0.43) at +0.20 eV."]}, "run_times": {"this_property": ["Our DFT code, r²SCAN single point with density of states (12 atoms, 9×9×9 k-mesh, 16×16×16 k-mesh for the density of states, spin-polarised): 2.0 min on 16 vCPUs (AMD EPYC)."]}}